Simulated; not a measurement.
{"defect": "interstitial O", "place": "5.2 Å into the amorphous Al₂O₃ from interface 2, the lower As-terminated (001) face of In₀.₅Ga₀.₅As under Al₂O₃", "stack": "Al₂O₃ on As-terminated In₀.₅Ga₀.₅As(001)", "series": ["interstitial O in a stack of Al₂O₃ on As-terminated In₀.₅Ga₀.₅As(001), by its depth at interface 1, the upper As-terminated (001) face of In₀.₅Ga₀.₅As under Al₂O₃"], "model": "The clean cell has 247 atoms and is 11.8 × 11.7 Å in the plane. It repeats 20 Å of In₀.₅Ga₀.₅As and 12 Å of amorphous Al₂O₃, with no vacuum. The cell is a periodic stack of 20 Å of In₀.₅Ga₀.₅As(001), at its own r²SCAN lattice in the plane, and 12 Å of amorphous Al₂O₃, of about 3.2 g/cm³. The alloy is ordered, with In and Ga in alternate planes that are normal to the interface. The channel's two faces have 13 As–Al and 4 As–H bonds, and 4 As–As between their own atoms. The film has just enough oxygen to close every shell. The learned potentials NEP89 and PET-MAD melted the film and cooled it over about 110 ps, with restraints that kept the faces' chosen bonds, the layers and a small dipole, and kept it from crystallising. It was chosen from several such quenches for a clean gap and a weak field in the channel, in r²SCAN. r²SCAN made and undid 12 defects in it, to let it settle, and relaxed its atoms and its period. A real interface has many local structures, and this is only one model. Its faces' As was allowed to bond to the film's metal but not to O, which sets a large dipole. Seven As atoms there are threefold. In HSE06 the film's bands, and probably its defects' levels with them, lie 1.7 eV lower against the channel than on a cation-terminated (001) face, and the barrier for electrons is 1.1 eV in place of 2.8. Measured barriers are nearer the latter.", "method": "Plane-wave PAW DFT in our DFT code, with waves that fade out about a cutoff of 510 eV and end at 561, the one k-point (¼, ¼, ¼) and 0.01 eV of Gaussian smearing. The meta-GGA r²SCAN and the screened hybrid HSE06 each relaxed all the atoms, at a fixed lattice. The learned potential PET-MAD, which knows no charge, relaxed 78 starts near this site and proposed 20 forms. Rough neutral single points, and then the relaxed states' orbitals, suggested which charges could be stable with the Fermi level between about -1.6 and 1.7 eV on HSE06's scale below. No charge past ±4 was tried, nor past ±2 in a cell that differs from the clean one only by an O atom or an added H. r²SCAN relaxed the likeliest forms, and some that were built by rule, with the charge −1 or −2. In each charge that it held, it also relaxed any new form among the lowest two that another learned potential found from those forms and 32 or more distortions. That search had two rounds, whose starts and forms are counted together, repeats included. The second had more and other distortions, and handed up to twice as many forms to r²SCAN. HSE06 relaxed the lowest of them and further starts, with the charge −1 or −2. Each charge's lowest state was then solved again, in every functional, with a free spin and a search for lower electronic states. A charge counts only if it stays at the defect. Its periodic images are removed by this study's own solution of Komsa and Pasquarello's model, with a Gaussian charge and a fitted dipole between layers of calculated permittivity, lined up at the far atoms. As a check, HSE06 relaxed each state again in a cell of twice the area, without that search. A layer's band edges are calculated apart, in the same functional on a k-mesh, and lined up by the potential at its inner atoms. They are the bulk material's, and lack a thin layer's confinement, though a monolayer's are those of the lone sheet. A crystal's have r²SCAN's shift from spin–orbit coupling, which nothing else has, and a glass's lie in the tails of its bands. No energy has vibrations or temperature.", "known_errors": "Against 10 measured levels of dangling bonds at Si and SiC under SiO₂, HSE06 was 0.58 eV off on average (28% of the gap). That failed our check, as it did no better between like cases than predicting no change. On Si its +1/0 levels were on average 0.31 eV too low (28%), and its 0/−1 levels 0.13 eV too high (12%). On SiC those of a C adatom over a second-layer C, which may not be the measured centre, were 2.01 eV too high (62%). Against 46 measured levels of main-group defects in bulk crystals, placed in the middle of such stacks' channels, HSE06 gave a value for 43, and was 0.13 eV off on average (7% of the gap). That missed our marks, but beat predicting no change between like cases. Against 24 measured levels of transition metals placed likewise, HSE06 was 0.18 eV off on average (13% of the gap). That passed our check. Against 9 measured levels in insulators, which are less surely assigned, HSE06 gave a value for 7, and was 0.54 eV off on average (8% of the insulator's calculated gap), mostly too low. That missed our marks, but beat predicting no change between like cases. Against 36 measured valence offsets at insulators, HSE06 was 0.73 eV off on average (36% of their size), mostly too low. That missed our marks, but beat predicting no change between like cases. HSE06's isotropic hyperfine couplings were a median of 22% from 9 measured ones. That missed our marks, but beat predicting no change between like cases. This stack's HSE06 barrier for holes from In₀.₅Ga₀.₅As into amorphous Al₂O₃, as a mean over its interfaces, is 1.17 eV (44%) over one laboratory's measurement. This stack's HSE06 barrier for electrons from the valence edge of In₀.₅Ga₀.₅As into amorphous Al₂O₃, as a mean over its interfaces, is 1.76 eV (52%) under the median of 2 laboratories' measurements. A 4×4 k-mesh moved r²SCAN's formation energies of seven defects by up to 0.03 eV (about 1%) in a stack on Si that is 12 Å wide, and a Si vacancy's by 0.18 eV (about 5%) in one of 11 Å. The search for forms had one round unless the method says two, and it can miss a lower one, above all in a glass. After one round, a harder search put some charge over 0.1 eV lower in r²SCAN in 18 of 70 random defects, by 0.55 eV on average (19% of those formation energies) and up to 1.3. After two, a third round did so in 8 of 50 others, by 0.47 eV on average (23% of those formation energies) and up to 1.0. A state with fewer than two unpaired electrons had our DFT code's light search for lower electronic states, and its standard one lowered none of 180 such states. In 139 defects, VASP's r²SCAN levels on the same structures differed by 0.02 eV on average (0.8% of the first layer's HSE06 gap).", "notes": ["None of the other charges that were tried gave HSE06 a deep level in that range. This cell can't show a shallow level.", "The defect may have further levels in its own layer's wider gap, since a charge whose orbital lies in the bands of In₀.₅Ga₀.₅As can't be kept on it here."], "conventions": "Edges, levels and orbitals count from each functional's own valence edge of In₀.₅Ga₀.₅As, where that layer comes nearest to the defect. A formation energy has the Fermi level there, and exchanges atoms with O₂ molecules. Atoms keep their numbers in the clean stack. The near atoms' places count from the defect's centre, with z across the layers. Each is at its periodic image nearest that, so a bond may cross the cell's edge. An IAO charge is an atom's charge in our DFT code's intrinsic atomic orbitals.", "band_edges_eV": {"HSE06": {"In₀.₅Ga₀.₅As": {"valence": 0.0, "conduction": 0.52}, "amorphous Al₂O₃": {"valence": -3.79, "conduction": 1.65}}, "HISS": {"In₀.₅Ga₀.₅As": {"valence": 0.0, "conduction": 0.84}, "amorphous Al₂O₃": {"valence": -4.38, "conduction": 2.13}}, "TASK": {"In₀.₅Ga₀.₅As": {"valence": 0.0, "conduction": 0.83}, "amorphous Al₂O₃": {"valence": -3.51, "conduction": 2.61}}, "r²SCAN": {"In₀.₅Ga₀.₅As": {"valence": 0.0, "conduction": 0.19}, "amorphous Al₂O₃": {"valence": -3.15, "conduction": 1.22}}, "G₀W₀ from HSE06, in the bulk crystal, on HSE06's scale, with no like correction to the defect's levels": {"known_error": "G₀W₀'s edges aren't shown to be better than the hybrids'. It has no vertex terms or vibrations, its gap of Si is 1.41 eV, or 26% over the 1.12 measured at room temperature, and a start from r²SCAN made seven crystals' gaps 6 to 15% narrower.", "In₀.₅Ga₀.₅As": {"valence": -0.53, "conduction": 0.14}}}, "lowest held charges as the Fermi level rises through the gap of In₀.₅Ga₀.₅As": {"HSE06": ["−2"], "HISS": ["−2"], "TASK": ["−2"], "r²SCAN": ["−2"]}, "charge_states": [{"charge": "−2", "formation_energy_eV": {"HSE06": -2.6, "HISS": -2.68, "r²SCAN": -3.25}, "in_HSE06": {"net_spin_moment_mu_B": 0, "atoms": [{"atom": "O248", "bonds_angstrom": {"Al192": 1.737, "Al234": 1.853, "Al124": 1.967}, "bond_angles_degrees": [91.4, 116.6, 135.2], "iao_charge": -0.92}, {"atom": "Al124", "bonds_angstrom": {"O224": 1.832, "O136": 1.869, "O244": 1.885, "O131": 1.916, "O248": 1.967, "O183": 2.205}, "iao_charge": 1.3, "iao_charge_in_the_clean_stack": 1.32}, {"atom": "O159", "bonds_angstrom": {"Al182": 1.667, "Al130": 1.711}, "bond_angles_degrees": [158.6], "iao_charge": -0.96, "iao_charge_in_the_clean_stack": -0.9}, {"atom": "O137", "bonds_angstrom": {"Al178": 1.744, "Al157": 1.775, "Al138": 1.936}, "bond_angles_degrees": [91.9, 93.0, 166.2], "iao_charge": -0.9, "iao_charge_in_the_clean_stack": -0.89}, {"atom": "Al192", "bonds_angstrom": {"O209": 1.707, "O248": 1.737, "O164": 1.745, "O168": 1.837}, "bond_angles_degrees": [96.1, 101.6, 111.3, 113.9, 115.9, 118.7], "iao_charge": 1.32, "iao_charge_in_the_clean_stack": 1.36}, {"atom": "O154", "bonds_angstrom": {"Al213": 1.704, "Al180": 1.715}, "bond_angles_degrees": [122.2], "iao_charge": -0.94, "iao_charge_in_the_clean_stack": -0.89}, {"atom": "Al157", "bonds_angstrom": {"O125": 1.771, "O137": 1.775, "O168": 1.795, "O132": 1.813}, "bond_angles_degrees": [85.6, 98.2, 100.1, 113.0, 117.3, 140.6], "iao_charge": 1.36, "iao_charge_in_the_clean_stack": 1.31}, {"atom": "Al173", "bonds_angstrom": {"O209": 1.724, "O156": 1.774, "O136": 1.783, "O167": 1.863}, "bond_angles_degrees": [85.5, 101.5, 105.9, 114.6, 119.0, 120.7], "iao_charge": 1.32, "iao_charge_in_the_clean_stack": 1.33}], "new_bonds_angstrom": {"Al118–O183": 1.86, "Al124–O183": 2.2, "Al124–O248": 1.97, "O137–Al138": 1.94, "O167–Al173": 1.86, "Al192–O248": 1.74, "O224–Al234": 2.11, "Al234–O248": 1.85}, "broken_bonds_angstrom": {"Al124–O159": 3.41, "O137–Al192": 3.51, "O154–Al157": 2.78, "Al173–O183": 2.49, "Al184–O214": 2.62}, "largest_move_of_a_host_atom_angstrom": {"within 5 Å": 1.27, "beyond": 0.53}, "included_correction_for_periodic_images_eV": 0.26, "near_atoms_angstrom": {"O248": [0.0, 0.0, 0.0], "Al192": [-1.67, -0.13, -0.45], "Al234": [0.98, -1.57, 0.02], "Al124": [0.98, 0.68, 1.56], "O224": [2.37, -0.17, 0.74], "O183": [0.48, -1.41, 2.06], "O140": [1.72, -1.12, -1.55], "O209": [-2.33, -0.93, 0.91], "O136": [-0.65, 1.18, 2.33], "O244": [1.47, 2.32, 0.77], "O164": [-2.37, 1.44, -0.74], "Al173": [-1.71, -0.26, 2.37], "O211": [-0.18, -2.87, -0.89], "Al150": [2.86, 0.27, -0.92], "O174": [-0.16, 2.6, -1.53], "O168": [-2.1, -0.84, -2.08], "Al196": [0.05, 3.16, 0.16], "O131": [2.04, 0.25, 3.1], "Al182": [-1.04, 2.86, 2.79], "O156": [-1.54, -1.42, 3.7], "Al157": [-3.36, -2.12, -2.01], "O167": [-3.27, 0.28, 3.23], "O125": [-3.15, -3.39, -0.79], "O159": [0.39, 3.64, 3.16], "O137": [-4.78, -1.64, -1.07], "O132": [-2.91, -3.1, -3.47], "Al178": [5.49, -1.14, -0.52], "Al138": [-5.01, -3.4, -0.31], "Al130": [1.74, 4.12, 4.09], "O154": [-5.73, -3.21, -2.98], "Al180": [5.67, -2.47, -4.45], "Al213": [-5.57, -4.9, -2.82]}}, "change of HSE06's formation energy in a cell of twice the area, eV": 0.05, "higher_forms_without_the_electronic_search": {"HSE06": [{"eV_higher": 0.16, "net_spin_moment_mu_B": 0, "new_bonds_angstrom": {"Al118–O183": 1.85, "O137–Al138": 1.96, "Al166–O209": 2.05, "Al173–O248": 1.94, "Al192–O248": 1.74, "Al234–O248": 1.79}, "broken_bonds_angstrom": {"O137–Al192": 3.14, "Al184–O214": 2.64, "O231–Al240": 2.56}}], "r²SCAN": [{"eV_higher": 0.16, "net_spin_moment_mu_B": 0, "new_bonds_angstrom": {"Al118–O183": 1.87, "O137–Al138": 1.98, "Al166–O209": 2.06, "Al173–O248": 1.95, "Al192–O248": 1.74, "Al234–O248": 1.79}, "broken_bonds_angstrom": {"O137–Al192": 3.11, "Al184–O214": 2.64, "O231–Al240": 2.49}}, {"eV_higher": 0.27, "net_spin_moment_mu_B": 0, "new_bonds_angstrom": {"Al118–O183": 1.92, "O137–Al138": 1.88, "O167–Al173": 2.14, "Al185–O248": 1.86, "Al192–O248": 1.74, "O224–Al234": 2.17, "Al234–O248": 1.87}, "broken_bonds_angstrom": {"O137–Al192": 3.23, "O170–Al185": 2.7}}]}}], "to_add_to_HSE06's_formation_energies_eV": {"with O from amorphous Al₂O₃ that is in equilibrium with the element Al": 5.0}, "charges_tried_and_not_held": {"HSE06": {"−1": "the charge or a change of bonds went elsewhere in the stack"}, "r²SCAN": {"−1": "the charge or a change of bonds went elsewhere in the stack"}}, "agreement_of_the_functionals": {"formation_energies_of_one_sign": "1 of 1"}, "run_times": ["r²SCAN relaxation in our DFT code, 11 runs (247 to 248 atoms): 162 to 756 s each on 16 vCPUs (AMD EPYC, AMD EPYC 9755, Intel Xeon, Intel Xeon 6975P-C).", "search of the defect's forms with the learned potential PET-MAD, 2 runs (248 atoms): 484 to 635 s each on 16 vCPUs (AMD EPYC).", "r²SCAN single point with a search for lower states in our DFT code, 2 runs (247 to 248 atoms): 108 to 145 s each on 32 vCPUs (AMD EPYC).", "r²SCAN rough single points on the proposed forms in our DFT code, 6 runs (248 atoms): 101 to 333 s each on 16 vCPUs (AMD EPYC, AMD EPYC 9755).", "relaxations with a learned potential, and not DFT, 2 runs (248 atoms): 10 to 17 s each on one shared H100.", "HSE06 relaxation in our DFT code, 4 runs (247 to 248 atoms): 280 to 3,346 s each on 32 vCPUs (AMD EPYC, Intel Xeon).", "HSE06 single point with a search for lower states in our DFT code (247 atoms): 54 s on one H200.", "HSE06 single point with a search for lower states in our DFT code (248 atoms): 58 s on one H100.", "HISS single point with a search for lower states in our DFT code (248 atoms): 88 s on one H100.", "HISS single point with a search for lower states in our DFT code (247 atoms): 81 s on one H200.", "TASK single point with a search for lower states in our DFT code (248 atoms): 22 s on one H100.", "TASK single point with a search for lower states in our DFT code (247 atoms): 102 s on 32 vCPUs (AMD EPYC).", "r²SCAN relaxation in our DFT code (247 atoms): 25 s on one H100.", "HSE06 relaxation in our DFT code (494 atoms): 60 s on one H200.", "HSE06 relaxation in our DFT code (495 atoms): 62 s on one H100."]}